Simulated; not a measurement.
{"formula": "Ru2MnAl", "space_group": "P4/mmm", "property": "altermagnetism and spin splitting", "method": {"name": "r²SCAN", "program": "dft", "known_error": "Its classing of a given order agreed with a second analysis for all 137 antiferromagnets in our tests, so it is as sure as the calculated order and structure."}, "notes": ["The remaining notes are on the crystal's structure and ground state.", "r²SCAN can give a metal moments that are too large, or that the real one lacks, and can choose the wrong order."], "values": {"is_altermagnet": false, "largest_spin_moment_within_a_sphere_μB": 3.32}, "structure": {"cell": {"a": 4.222, "c": 2.973}, "sites": [["Ru", "2e", 0, 0.5, 0.5], ["Mn", "1a", 0, 0, 0], ["Al", "1c", 0.5, 0.5, 0]], "relaxed_in": "r²SCAN", "starting_structure": "a calculated one from the Open Quantum Materials Database"}, "ground_state": {"method": "r²SCAN", "program": "dft", "energy_above_hull_meV_per_atom": 24, "magnetic_order": "antiferromagnetic"}, "notes_on_the_results": {"notes": ["In the calculated order, spins are opposed in all of the Mn–Mn pairs at 2.97 Å and in all at 4.22 Å. The real crystal's pattern can be another.", "It isn't an altermagnet, since a translation takes one spin's atoms to the other's, which makes the two spins' bands the same at every k-point. None of the orders that were searched is one.", "The remaining notes are on the crystal's structure and ground state.", "The crystal lies 24 meV per atom above another structure of this formula, one from the Materials Project in space group Fm-3m."]}}